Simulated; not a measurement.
{"formula": "C14H13BrCl2N2O2PtS", "space_group": "P-1", "property": "orbital make-up of the electronic states", "method": {"name": "r²SCAN+rVV10, with Löwdin's projections of the states", "program": "our DFT code", "known_error": "In our tests on 61 crystals, our DFT code and VASP agreed within 0.05 eV on a centre and 1 point on a share nine times in ten, but another choice of orbitals often changes a share by 10 to 60% of itself, and typically moves a centre by 0.1 eV, or by 0.3 for an early metal's d and 0.7 for a metal's p."}, "notes": ["Our DFT code projects the states on free atoms' orbitals, made orthogonal by Löwdin's method, and our own script averages over energy, so counts and shares are approximate.", "A shell's centre is the mean energy of the middle 80% of its filled states, over all its element's atoms, and its marks are the means around their 10% and 90% points. Its count includes its share of the bonds, so a formally empty shell has one too.", "Energies are from the valence-band top, and states are counted down to −12 eV. A shell may have gaps between its marks, so its centre is a mean and needn't be a level. Weight in a distant band can pull a mark far out, and the centre too.", "The shares of the highest filled and the lowest empty state are means over any states that are degenerate with them. Those within 0.3 eV can differ, since a flatter band nearby can outweigh that state.", "The rest of the states lies in shells that aren't named, such as most elements' outer s, or in no orbital, as between the atoms. Most metals' empty p shells aren't projected on, so their neighbours' counts and shares take in part of that weight.", "These states are calculated without spin–orbit coupling, which would split Br 4p and Pt 5d.", "The remaining notes are on the crystal's structure and ground state.", "In a crystal of molecules, the gap in r²SCAN+rVV10 was typically 35 to 45% narrower than by G₀W₀ in our tests.", "With spin–orbit coupling a gap in r²SCAN+rVV10 is usually too narrow, so it needn't be nearer the real one than the gap without."], "caution": "Some of these results are doubtful; see the notes after them.", "structure": {"cell": {"a": 8.321, "b": 8.306, "c": 13.653, "alpha": 95.23, "beta": 106.94, "gamma": 106.27}, "sites": [["N", "2i", 0.1538, 0.1337, 0.2614], ["N", "2i", 0.1863, 0.093, 0.8783], ["H", "2i", 0.0586, 0.161, 0.4974], ["H", "2i", 0.1014, 0.7321, 0.5522], ["H", "2i", 0.0888, 0.342, 0.0592], ["H", "2i", 0.0843, 0.4671, 0.306], ["H", "2i", 0.1529, 0.9043, 0.4838], ["H", "2i", 0.1747, 0.5292, 0.4465], ["H", "2i", 0.2415, 0.6732, 0.3633], ["H", "2i", 0.2601, 0.5693, 0.8927], ["H", "2i", 0.2956, 0.7684, 0.7715], ["H", "2i", 0.3798, 0.5478, 0.1796], ["H", "2i", 0.4365, 0.9729, 0.181], ["H", "2i", 0.4737, 0.5258, 0.6528], ["H", "2i", 0.503, 0.3852, 0.9359], ["Pt", "2i", 0.1167, 0.2199, 0.7576], ["C", "2i", 0.0484, 0.7972, 0.4908], ["C", "2i", 0.0787, 0.1705, 0.1687], ["C", "2i", 0.0911, 0.9505, 0.896], ["C", "2i", 0.1346, 0.5715, 0.3725], ["C", "2i", 0.1551, 0.3169, 0.1343], ["C", "2i", 0.3083, 0.2403, 0.3196], ["C", "2i", 0.317, 0.4291, 0.2003], ["C", "2i", 0.3252, 0.0432, 0.0338], ["C", "2i", 0.3396, 0.1558, 0.9649], ["C", "2i", 0.3798, 0.6789, 0.915], ["C", "2i", 0.3984, 0.3914, 0.2952], ["C", "2i", 0.3989, 0.7931, 0.8463], ["C", "2i", 0.4517, 0.0632, 0.1293], ["C", "2i", 0.49, 0.2978, 0.9892], ["O", "2i", 0.1673, 0.9142, 0.9888], ["O", "2i", 0.1859, 0.4979, 0.6172], ["S", "2i", 0.0456, 0.3534, 0.6283], ["Br", "2i", 0.4142, 0.1816, 0.4495], ["Cl", "2i", 0.064, 0.702, 0.16], ["Cl", "2i", 0.3167, 0.1459, 0.6899]], "relaxed_in": "r²SCAN+rVV10", "starting_structure": "a measured one from the Crystallography Open Database"}, "values": {"filled_shells": {"N 2p": {"electrons_per_atom": 3.6, "centre_eV": -5.17, "lower_mark_eV": -10.4, "upper_mark_eV": -1.5}, "H 1s": {"electrons_per_atom": 0.6, "centre_eV": -5.94, "lower_mark_eV": -9.7, "upper_mark_eV": -3.8}, "Pt 5d": {"electrons_per_atom": 8.6, "centre_eV": -2.0, "lower_mark_eV": -5.4, "upper_mark_eV": -0.2}, "C 2p": {"electrons_per_atom": 2.7, "centre_eV": -5.33, "lower_mark_eV": -9.5, "upper_mark_eV": -1.6}, "O 2p": {"electrons_per_atom": 4.5, "centre_eV": -4.74, "lower_mark_eV": -9.3, "upper_mark_eV": -1.7}, "S 3p": {"electrons_per_atom": 2.4, "centre_eV": -6.5, "lower_mark_eV": -8.9, "upper_mark_eV": -3.7}, "Br 4p": {"electrons_per_atom": 5.0, "centre_eV": -2.58, "lower_mark_eV": -5.8, "upper_mark_eV": -1.4}, "Cl 3p": {"electrons_per_atom": 5.5, "centre_eV": -2.04, "lower_mark_eV": -4.3, "upper_mark_eV": -0.3}}, "shares_within_0.3_eV_of_the_valence_band_top_percent": {"Pt 5d": 50, "Cl 3p": 47, "C 2p": 1, "the rest": 1}, "shares_within_0.3_eV_of_the_conduction_band_bottom_percent": {"C 2p": 67, "N 2p": 22, "O 2p": 6, "Pt 5d": 1, "Cl 3p": 1, "the rest": 3}, "shares_of_the_highest_filled_state_percent": {"Pt 5d": 50, "Cl 3p": 48, "the rest": 1}, "shares_of_the_lowest_empty_state_percent": {"C 2p": 69, "N 2p": 20, "O 2p": 6, "Pt 5d": 1, "the rest": 3}}, "ground_state": {"method": "r²SCAN+rVV10", "program": "our DFT code", "energy_above_hull_meV_per_atom": 302, "magnetic_order": "none"}, "notes_on_the_results": {"notes": ["What a shell has below the lowest energy that is counted, as in the 2s bands of N, O and F, is left out, so its count can be short. That limit may run through a band here, so the marks and centres of N 2p may depend on it.", "The remaining notes are on the crystal's structure and ground state.", "The ground state's band edges weren't searched for again with spin–orbit coupling, so its gap with that may be too wide."]}, "run_times": {"this_property": ["Our DFT code, r²SCAN+rVV10 single point with density of states (72 atoms, 48 k-points, 280-point k-mesh for the density of states): 4.1 min on 16 vCPUs (AMD EPYC)."]}}